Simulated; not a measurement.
{"formula": "AgZnInSe3", "space_group": "Cm", "property": "point defect", "of": {"defect": "Sn on In's site"}, "method": {"name": "r²SCAN+rVV10 supercell at one k-point, searched from several starting structures in PBEsol, corrected for its size, and set against HSE06's band edges", "program": "VASP 6.6.1, with our DFT code for the band edges and the permittivity, and pydefect 0.10.1 for the correction", "known_error": "Twenty donors' levels were 0.15 eV from measured ones on average, but the seven deeper than 0.1 eV were 0.4 off and the worst 1.4; formation energies were 0.5 eV off for Schottky and Frenkel pairs, nearly all in halides, and a like calculation of neutral oxygen vacancies was 0.8 eV off."}, "notes": ["Charges from +1 to −1 were calculated, in a supercell of 48 atoms whose images lie 10.2 Å apart. There, at one mean-value k-point, away from Γ, VASP relaxed eleven defect structures with PBEsol, and then, with r²SCAN+rVV10, the best at each charge that the defect held. A relaxation stops, often at its first step in the second functional, once it is predicted to gain under 4 meV more in the first or 8 meV in the second, and that gain is counted. One that runs out of steps may have up to 50 meV left. The size correction (after Kumagai and Oba) uses a static permittivity of 9.7 to 10.5 by axis, from our DFT code's perturbation theory with r²SCAN. That functional gives this crystal a direct gap of only 0.42 eV, so the permittivity is a rough one, from a coarse k-mesh that avoids the points of high symmetry.", "The remaining notes are on the crystal's structure and ground state.", "r²SCAN+rVV10 puts Cu's and Ag's filled d levels too high, so such a compound's gap is typically 0.6 to 1.1 eV too narrow, and can close."], "caution": "Some of these results are doubtful; see the notes after them.", "values": {"host_band_gap_eV": 0.95, "stable_charges": [1, 0], "transition_levels": [{"charges": "+1/0", "above_valence_band_eV": 0.94, "below_conduction_band_eV": 0.01}], "formation_energy_with_fermi_level_at_valence_band_top_eV": {"+1": -0.01, "0": 0.93, "-1": 2.14}, "formation_energy_with_fermi_level_in_mid_gap_eV": 0.47, "growth_for_these_energies": {"favours_the_defect": "most", "chemical_potentials_from_elements_at_0_K_eV": {"Sn": -0.95, "In": -1.52}, "in_equilibrium_with": ["the phases into which the crystal would decompose, in its place", "solid AgInSe₂ from the Materials Project", "solid AgSnSe₂ from the Materials Project"]}, "unpaired_electrons": {"+1": 0, "0": 1}}, "structure": {"cell": {"a": 13.861, "b": 4.132, "c": 5.985, "beta": 115.6}, "sites": [["Ag", "2a", 0, 0, 0], ["Zn", "2a", 0.3405, 0, 0.3465], ["In", "2a", 0.6696, 0, 0.6629], ["Se", "2a", 0.1792, 0, 0.9424], ["Se", "2a", 0.496, 0, 0.2661], ["Se", "2a", 0.8344, 0, 0.5642]], "relaxed_in": "r²SCAN+rVV10", "starting_structure": "a calculated one, made by putting other elements into a structure from the Materials Project or the Crystallography Open Database and relaxing it with the learned potential PET-OMat"}, "ground_state": {"method": "r²SCAN+rVV10", "program": "our DFT code", "energy_above_hull_meV_per_atom": 18, "magnetic_order": "none"}, "notes_on_the_results": {"notes": ["Aligned by the mean electrostatic potential, HSE06's valence-band top lies 0.36 eV below r²SCAN+rVV10's, and its conduction-band bottom 0.24 eV above r²SCAN+rVV10's, whose gap is 0.35 eV with the supercell's settings. Unless it is said below, a deep level stays put while those edges move, so its depth changes by that edge's shift.", "No negative state was found to be stable in the gap (though the crossing (0/−1) lies only 0.26 eV inside the conduction band).", "At a charge of +1, it has 4 Se at 2.54 to 2.61 Å, where In had 4 Se at 2.55 to 2.63 Å. At a charge of 0, with one unpaired electron and 84% of the atoms' spin on one Sn and four Se, it has 4 Se at 2.65 to 2.76 Å, where In had 4 Se at 2.55 to 2.63 Å.", "At a charge of −1 it or the atoms near it can rearrange, but the best such structure that was found misses being stable by 0.26 eV where it comes nearest: it has 4 Se at 2.79 to 2.90 Å, where In had 4 Se at 2.55 to 2.63 Å, and lies 0.6 Å off the site.", "These energies put the crystal 18 meV per atom above its competing phases of other formulas, which is within the functional's error, so it is taken as level with them, which narrows the chemical potentials' range or fixes them.", "These further numbers aren't settled. At a charge of 0 the search for a trapped electron found one that is bound by 0.05 eV, but only 23% of it lies on its leading atom. The distortion that traps the electron costs 0.36 eV, so that its light would peak at 0.54 eV.", "With the Fermi level less than 0.01 eV above the valence-band top its energy is below zero, so it would form until it had pushed the Fermi level back.", "The level (+1/0) lies inside r²SCAN's own conduction band, and would leave the gap if it moved with that edge to HSE06's. Only the nearest neighbours are listed, so longer bonds may be left out."]}, "run_times": {"this_property": ["Our DFT code, r²SCAN single point, 2 runs (6 atoms): 14 s (64 k-points) and 22 s (243 k-points) on 4 vCPUs (AMD EPYC).", "Our DFT code, r²SCAN single point with band energies (6 atoms, 144 k-points, bands at 283 k-points): 15 s on 16 vCPUs (AMD EPYC).", "Our DFT code, r²SCAN single point with band energies, 2 runs (6 atoms): 9 s (135 k-points, bands at 4 k-points) and 14 s (144 k-points, bands at 10 k-points) on 4 vCPUs (AMD EPYC).", "Our DFT code, HSE06 single point with band energies (6 atoms, 135 k-points, bands at 1 k-point): 85 s on 16 vCPUs (AMD EPYC).", "Our DFT code, HSE06 single point (6 atoms, 135 k-points): 72 s on 16 vCPUs (AMD EPYC).", "Our DFT code, r²SCAN DFPT permittivity and Born charges with their ground state (6 atoms, 48 k-points): 2.8 min on 4 vCPUs (AMD EPYC).", "Our DFT code, r²SCAN DFPT Γ-point phonons with their ground state (6 atoms, 48 k-points): 4.2 min on 16 vCPUs (AMD EPYC).", "pydefect, finite-size charge corrections, 16 runs: 2 to 3 s each on 4 vCPUs (AMD EPYC), summing to 37 s.", "Its runs, timed or not, include those on the perfect crystal, and any on an element, but not those behind its hull of competing phases."]}}